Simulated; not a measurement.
{"formula": "BaSrMg2", "space_group": "P4/mmm", "property": "plasma frequency and Fermi velocity", "method": {"name": "r²SCAN", "program": "The DFT code and BoltzTraP2 26.3.1", "known_error": "In our tests on 28 metals, its plasma frequencies missed the measured ones by 13% in the median and were mostly too high, most of all in the magnets Fe and FeSn, at 1.7 and 2.6 times the measured."}, "notes": ["BoltzTraP2 interpolated the bands from 324 irreducible k-points. The sums over the Fermi surface are at 300 K, without spin–orbit coupling. The plasma frequency is Drude's, unscreened. All electrons are taken to have one mean free path λ, which isn't calculated. Correlations that make electrons heavier are left out."], "values": {"plasma_frequency_eV": 3.53, "rms_fermi_velocity_1e5_m_per_s": 4.85, "resistivity_times_mean_free_path_1e-16_ohm_m2": 21.5, "lowest_plasma_frequency_eV": 3.15, "highest_plasma_frequency_eV": 3.7, "resistivity_times_mean_free_path_along_best_axis_1e-16_ohm_m2": 19.5, "resistivity_times_mean_free_path_along_worst_axis_1e-16_ohm_m2": 26.9}, "structure": {"cell": {"a": 4.292, "c": 8.548}, "sites": [["Ba", "1a", 0, 0, 0], ["Sr", "1b", 0, 0, 0.5], ["Mg", "2h", 0.5, 0.5, 0.268]], "relaxed_in": "r²SCAN", "starting_structure": "a calculated one from the Alexandria database"}, "ground_state": {"method": "r²SCAN", "program": "dft", "energy_above_hull_meV_per_atom": 39, "magnetic_order": "none"}, "notes_on_the_results": {"notes": ["The plasma frequency is 3.70 eV in the ab plane and 3.15 along c, with a root mean square of 3.53. On their own k-mesh, these sums have 0.80 states per eV and atom at the Fermi level.", "The resistivity times λ is 19.5 × 10⁻¹⁶ Ω m² in the ab plane and 26.9 along c, with a harmonic mean of 21.5."]}, "run_times": {"this_property": ["r²SCAN single point with band energies, 5 runs (4 atoms, 294 k-points): from 14 s (bands at 60 k-points) to 22 s (bands at 324 k-points) on 4 vCPUs (Intel Xeon), summing to 98 s.", "BoltzTraP2, band interpolation and Boltzmann transport, 3 runs (4 atoms): from 4 s (4 bands, 60 irreducible k-points) to 6 s (5 bands, 324 irreducible k-points) on 4 vCPUs (AMD EPYC), summing to 15 s.", "Together these used 7.5 vCPU-minutes."]}}